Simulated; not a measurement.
{"formula": "CaFe3(CO3)4", "space_group": "R3", "property": "surface energy and band edges", "of": {"face": "(2 -1 -1 3)", "terminations": ["2 O, with half a plane of Fe2C2 at 0.38 Å, 2 O (out of 3 O) at 0.92 Å, FeC (out of FeC2) at 1.34 Å, O at 1.49 Å, O at 1.71 Å and O at 2.06 Å beneath it as cut", "O, with CaO at 0.20 Å, C (out of FeC2) at 0.43 Å, O (out of 3 O) at 0.84 Å, 2 O at 1.08 Å, half a plane of Fe2C2 at 1.36 Å and O at 2.07 Å beneath it as cut"]}, "method": {"name": "r²SCAN+U (U = 2.5 eV on Fe) on a slab", "program": "dft"}, "notes": ["The cut isn't flat, but goes round some atoms.", "The cut breaks 9.9 Fe–O (2.06 to 2.24 Å) and 6.6 Ca–O (2.41 to 2.97 Å) bonds per nm², for the two new faces together.", "The slab's two sides differ, so its energy and stress are their means, and any pair of numbers is in the order of the terminations.", "With a U, the d or f electrons at a face may have several states, and no other was sought.", "The slab is bare and stoichiometric. A learned potential (PET-OMat) chose its cut.", "The remaining notes are on the crystal's structure and ground state.", "In our tests on oxides, the gap in r²SCAN with a U missed measured ones by 0.5 eV on average, and was about as often too wide as too narrow.", "r²SCAN+U can choose the wrong magnetic order, or give one to a crystal that really has none.", "With a U, an order of the d orbitals can distort a crystal far more than it really does."], "caution": "Some of these results are doubtful; see the notes after them.", "structure": {"cell": {"a": 9.598, "c": 7.982}, "sites": [["Ca", "3a", 0, 0, 0], ["Fe", "9b", 0.0066, 0.5422, 0.0175], ["C", "3a", 0, 0, 0.519], ["C", "9b", 0.1264, 0.3337, 0.8533], ["O", "9b", 0.0151, 0.6, 0.5403], ["O", "9b", 0.1288, 0.4531, 0.4991], ["O", "9b", 0.1346, 0.1331, 0.5192], ["O", "9b", 0.1405, 0.4733, 0.8568]], "relaxed_in": "r²SCAN+U (U = 2.5 eV on Fe)", "starting_structure": "a calculated one from the Alexandria database", "slab": {"atoms": 320, "thickness_A": 18.6, "surface_cell": {"a": 12.29, "b": 14.9, "gamma": 84.8}}}, "values": {"mean_surface_energy_J_per_m2": null, "ionisation_energy_eV": null, "electron_affinity_eV": null}, "ground_state": {"method": "r²SCAN+U", "program": "dft", "energy_above_hull_meV_per_atom": 18, "magnetic_order": "antiferromagnetic"}, "notes_on_the_results": {"notes": ["Those differ slightly, which adds to the error of any difference between the runs, and can by itself fail a check.", "As cut, the slab has an electric field inside, from a polar cut or from charge that passes between its sides, and it wasn't relaxed. Another termination of this face needn't have one. Such a field tilts a slab's levels, and makes its energy depend on its thickness. Its electrons may also have filled other orbitals than the crystal's, which can itself give a field. So its figures are unreliable, and none is given as a value.", "The remaining notes are on the crystal's structure and ground state.", "The crystal's relaxation began in space group R32 with 20 atoms in the primitive cell, and didn't keep that symmetry."], "on_the_method": {"known_error": "None applies, since it gives no value."}}, "run_times": {"this_property": ["The learned potential PET-OMat, first guess at the structure, which DFT may not use (40 atoms): 14 s on 4 vCPUs (AMD EPYC).", "The learned potential PET-OMat, screening and relaxations of candidate slabs, 7 runs: from 12 s (at most 96 atoms) to 13 min (at most 200 atoms, 8 faces) on 16 vCPUs, summing to 42 min.", "r²SCAN+U single point, 7 runs (spin-polarised): from 32 s (40 atoms, 45 k-points) to 8.7 min (120 atoms, 12 k-points, cell with vacuum) on 16 vCPUs, summing to 24 min.", "r²SCAN+U single point, 3 runs (320 atoms, 4 k-points, spin-polarised, cell with vacuum): 15 to 22 min each on 32 vCPUs, summing to 56 min.", "r²SCAN+U single point, with its SCF unconverged (120 atoms, 12 k-points, spin-polarised, cell with vacuum): 53 min on 16 vCPUs (AMD EPYC).", "r²SCAN+U single point, with its SCF unconverged, 8 runs (spin-polarised, cell with vacuum): from 60 min (240 atoms, 4 k-points) to 6.0 h (320 atoms, 4 k-points) on 32 vCPUs, summing to 19 h.", "r²SCAN+U single point (120 atoms, 12 k-points, spin-polarised, cell with vacuum): 75 min on 32 vCPUs (Intel Xeon).", "r²SCAN+U single point, out of memory, 4 runs (spin-polarised, cell with vacuum): from 21 s (120 atoms, 54 k-points) to 61 s (320 atoms, 4 k-points) on 32 vCPUs, summing to 2.6 min.", "r²SCAN+U single point with band energies, 2 runs (40 atoms, bands at 1 k-point, spin-polarised): 24 s (24 k-points) and 27 s (12 k-points) on 16 vCPUs (Intel Xeon).", "HSE06 single point with band energies (40 atoms, 12 k-points, bands at 5 k-points, spin-polarised): 2.5 min on 16 vCPUs (AMD EPYC).", "Together these used 707 vCPU-hours.", "These runs were for 10 cuts of its faces together."]}}